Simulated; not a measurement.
{"formula": "K2Pb2O3", "space_group": "I2_13", "property": "Bader charges", "method": {"name": "r²SCAN, with Bader's analysis of the density", "program": "our DFT code", "known_error": "In our tests on over 100 crystals, our DFT code's and VASP's mean charges of an element differed by 0.01 e in the median, and by about 0.3 e at most, in perchlorates, where our DFT code's match a calculation with all the electrons."}, "notes": ["A Bader charge is not an oxidation state: in a salt it's usually smaller, and in an alloy it also counts how the atoms share the space.", "Our own script averages the atoms' charges, and gives any maximum of the density on a bond between two like atoms of a non-metal or metalloid to those atoms.", "The values leave out spin–orbit coupling.", "The remaining notes are on the crystal's structure and ground state.", "The gap in r²SCAN is typically 20 to 30% too narrow, by our tests.", "With spin–orbit coupling a gap in r²SCAN is usually too narrow, so it needn't be nearer the real one than the gap without."], "caution": "The crystal's structure or ground state is in some doubt; see the notes after the results.", "structure": {"cell": {"a": 8.45}, "sites": [["K", "8a", 0.0239, 0.0239, 0.0239], ["Pb", "8a", 0.2567, 0.2567, 0.2567], ["O", "12b", 0.2858, 0, 0.25]], "relaxed_in": "r²SCAN", "starting_structure": "a measured one from the Crystallography Open Database"}, "values": {"mean_charges_e": {"K": 0.82, "Pb": 1.12, "O": -1.3}, "mean_basin_volumes_Å3": {"K": 19.7, "Pb": 29.9, "O": 17.2}}, "ground_state": {"method": "r²SCAN", "program": "our DFT code", "energy_above_hull_meV_per_atom": 0, "magnetic_order": "none"}, "notes_on_the_results": {"notes": ["The remaining notes are on the crystal's structure and ground state.", "Learned potentials relaxed some other structures of this formula and put them higher, and DFT didn't calculate them, so one may still be lower."]}, "run_times": {"this_property": ["Our DFT code, r²SCAN single point with Bader charges (14 atoms, 5×5×5 k-mesh): 11 s on 4 vCPUs (AMD EPYC)."]}}